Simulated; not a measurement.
{"formula": "ZnP2S6", "space_group": "C2/c", "property": "point defect", "of": {"defect": "S vacancy", "site": ["S", "8f", 0.1299, 0.2854, 0.1034]}, "method": {"name": "r²SCAN supercell at one k-point, searched from several starting structures in PBEsol, corrected for its size, and set against HSE06's band edges", "program": "VASP 6.6.1, with our DFT code for the band edges and the permittivity, and pydefect 0.10.1 for the correction", "known_error": "Seven anion vacancies' levels were 0.6 eV from measured ones on average; formation energies were 0.5 eV off for Schottky and Frenkel pairs, nearly all in halides, and a like calculation of neutral oxygen vacancies was 0.8 eV off."}, "notes": ["Charges from +2 to 0 were calculated, in a supercell of 54 atoms whose images lie 11.2 Å apart. There, at one mean-value k-point, away from Γ, VASP relaxed nine defect structures with PBEsol, and then, with r²SCAN, the best at each charge that the defect held. A relaxation stops, often at its first step in the second functional, once it is predicted to gain under 4 meV more in the first or 8 meV in the second, and that gain is counted. One that runs out of steps may have up to 50 meV left. The size correction (after Kumagai and Oba) uses a static permittivity of 7.5 to 10.8 by axis. Of three sites it is on the one that is lowest at a charge of +2, by 0.30 and 0.49 eV in PBEsol. Its other charges were started only there, and on another site its levels may differ.", "The remaining notes are on the crystal's structure and ground state.", "The gap in r²SCAN is typically 20 to 30% too narrow, by our tests."], "caution": "Some of these results are doubtful; see the notes after them.", "values": {"host_band_gap_eV": 3.04, "stable_charges": [2, 0], "further_charges_may_be_stable": true, "transition_levels": [{"charges": "+2/0", "above_valence_band_eV": 0.87, "below_conduction_band_eV": 2.18}], "formation_energy_with_fermi_level_at_valence_band_top_eV": {"+2": -0.46, "+1": 0.81, "0": 1.27}, "formation_energy_with_fermi_level_in_mid_gap_eV": 1.27, "growth_for_these_energies": {"favours_the_defect": "most", "chemical_potentials_from_elements_at_0_K_eV": {"S": -0.03}, "in_equilibrium_with": ["the phases into which the crystal would decompose, in its place", "solid P₂S₇ from the Materials Project", "solid P₄S₁₀ from the Materials Project"]}, "capture_of_a_carrier": {"charge_before": 2, "captures": "electron", "zero_phonon_line_eV": 1.78, "relaxation_energy_eV": 0.82, "mean_phonon_energy_meV": 26, "huang_rhys_factor": 31.5, "classical_barrier_to_nonradiative_capture_eV": 0.28, "emission_peak_if_radiative_eV": 0.96, "emission_width_at_300_K_eV": 0.5}}, "structure": {"cell": {"a": 12.508, "b": 12.54, "c": 5.671, "beta": 116.63}, "sites": [["Zn", "4e", 0, 0.2132, 0.25], ["P", "8f", 0.219, 0.4152, 0.3005], ["S", "8f", 0.1067, 0.0864, 0.5923], ["S", "8f", 0.1299, 0.2854, 0.1034], ["S", "8f", 0.1515, 0.44, 0.5793]], "relaxed_in": "r²SCAN", "starting_structure": "a calculated one from the Alexandria database"}, "ground_state": {"method": "r²SCAN", "program": "our DFT code", "energy_above_hull_meV_per_atom": 45, "magnetic_order": "none"}, "notes_on_the_results": {"notes": ["Aligned by the mean electrostatic potential, HSE06's valence-band top lies 0.44 eV below r²SCAN's, and its conduction-band bottom 0.26 eV above r²SCAN's, whose gap is 2.35 eV with the supercell's settings. Unless it is said below, a deep level stays put while those edges move, so its depth changes by that edge's shift.", "The level (+2/0) takes more than one electron at once (negative U), and there the charge +1 lies 0.40 eV higher.", "At a charge of +2, one P atom nearby moves 1.1 Å away from the site, and then has 4 S at 1.93 to 2.13 Å. At a charge of 0, its nearest P (at first 2.01 Å away) moves about 0.1 Å inwards, and its nearest Zn (at first 2.32 Å away) moves about 0.8 Å outwards.", "These energies put the crystal 45 meV per atom above its competing phases of other formulas, so it is taken as level with them, which narrows the chemical potentials' range or fixes them.", "At a charge of +2 the defect can capture an electron from the conduction-band bottom, which frees 1.78 eV. The atoms then move, by 5.7 amu^½ Å in mass-weighted distance, and give 0.82 eV to phonons, so the emission peaks at 0.96 eV. Of that relaxation, 0.07 eV is the correction for the cell's size, mostly for the ions' polarisation beyond it. The motion and its forces are only those within the cell. By the forces that set off that motion, the phonons' mean energy is 26 meV, and so the Huang–Rhys factor is 32. That makes the band 0.34 eV wide at half its height in the cold, and 0.50 eV at 300 K. The two states' parabolas cross 0.28 eV up, which is the classical barrier to capture without light. Any error in HSE06's gap passes into these energies. This capture is at the level (+2/+1), 1.27 eV above the valence-band top and 1.78 eV below the conduction-band bottom. That isn't among the levels above, since the state at a charge of +1 misses being stable by 0.40 eV where it comes nearest. In that state, with one unpaired electron and 78% of the atoms' spin on one P and two S, one P atom nearby moves 1.2 Å away from the site, and then has 4 S at 1.96 to 2.15 Å. Stiff modes rule the phonons' mean energy, so the Huang–Rhys factor is a lower bound. The electron is taken from its band's edge, though by this method it first traps itself in this crystal, by 0.64 eV, which would lower the zero-phonon line by as much. In our tests in GaN, this method's emission peaks were 0.15 to 0.9 eV too low.", "No run was made at a negative charge, since the search stops where PBEsol shows no level of the defect's own for more electrons, so such a state isn't ruled out.", "A separate search, for the crystal's doping limits, found this defect lower, with a formation energy at the valence-band top of 3.11 eV at a charge of −1 and 4.94 eV at −2, though perhaps on another site. So a stable charge or a level may be missing or wrong here.", "With the Fermi level less than 0.23 eV above the valence-band top its energy is below zero, so it would form until it had pushed the Fermi level back.", "Only the nearest neighbours are listed, so longer bonds may be left out. HSE06 often makes so wide a gap too narrow, by a few tenths of an eV or, in the widest, by over 2 eV, so levels may lie further from one edge or both than is given, and one just inside the true gap may be missed. The edges' error also passes into the formation energies of charged states, and of those with a shallow or localised carrier."]}, "run_times": {"this_property": ["Our DFT code, r²SCAN single point (18 atoms, 24 k-points): 16 s on 4 vCPUs (Intel Xeon).", "Our DFT code, HSE06 single point with band energies (18 atoms, 24 k-points, bands at 3 k-points): 69 s on 16 vCPUs (AMD EPYC).", "Our DFT code, r²SCAN single point with band energies (18 atoms, 45 k-points, bands at 4 k-points): 18 s on 4 vCPUs (Intel Xeon).", "Our DFT code, r²SCAN DFPT Γ-point phonons, permittivity and Born charges with their ground state (18 atoms, 45 k-points, further k-points of its own for the field's response): 35 s on 16 vCPUs (AMD EPYC).", "pydefect, finite-size charge corrections, 10 runs: 2 to 3 s each on 4 vCPUs, summing to 24 s.", "Its runs, timed or not, include those on the perfect crystal, and any on an element, but not those behind its hull of competing phases."]}}